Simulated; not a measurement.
{"formula": "NaBF4", "space_group": "Cmcm", "property": "relaxed structure and ground state", "method": {"name": "revPBE", "program": "dft", "in_general": "The crystal is relaxed with density functional theory in a plane-wave PAW code, using revPBE, a GGA functional, with spin. DFT starts from a learned potential's guess (PET-MAD or PET-OMat) where that lies near the starting structure, and from the starting structure too where the guess goes far. A few collinear magnetic orders are tried wherever a moment survives, and the relaxation keeps the starting symmetry unless such an order lowers it. All this is at 0 K, for perfectly ordered crystals, without zero-point energy, spin–orbit coupling, a Hubbard U or long-range dispersion forces."}, "structure": {"cell": {"a": 7.163, "b": 6.643, "c": 7.116}, "sites": [["Na", "4c", 0, 0.1575, 0.25], ["B", "4c", 0, 0.6704, 0.25], ["F", "8f", 0, 0.2032, 0.5881], ["F", "8g", 0.1613, 0.5469, 0.25]], "relaxed_in": "revPBE", "starting_structure": "a measured one from the Crystallography Open Database", "before_relaxation": {"space_group": "Cmcm", "cell": {"a": 6.837, "b": 6.262, "c": 6.792}, "sites": [["Na", "4c", 0, 0.1552, 0.25], ["B", "4c", 0, 0.6608, 0.25], ["F", "8f", 0, 0.208, 0.5846], ["F", "8g", 0.1644, 0.5312, 0.25]]}}, "values": {"volume_Å3_per_atom": 14.11, "density_g_per_cm3": 2.15, "formation_energy_eV_per_atom": -2.872, "band_gap_eV": 7.72, "least_direct_gap_eV": 7.85, "magnetic_order": "none"}, "measured": ["Measured at an unlisted temperature: a = 6.837 Å, b = 6.262 Å and c = 6.792 Å (Brunton, Acta Crystallographica B, 1968; COD 9007507). The relaxed volume is 16.4% larger. In the measured cell, the relaxed fractional coordinates put every atom within 0.11 Å of its measured place."], "notes_on_the_results": {"notes": ["Relaxed NaBF₄: space group Cmcm, 12 atoms in the primitive cell, 14.11 Å³ per atom, 2.15 g/cm³", "Neighbours: Na has 8 F at 2.43 to 2.83 Å. B has 4 F (2 at 1.42 and 2 at 1.43 Å). F1 has 1 B at 1.43 Å and 2 Na at 2.43 and 2.66 Å. F2 has 1 B at 1.42 Å and 2 Na at 2.54 and 2.83 Å.", "Formation energy: −2.872 eV per atom, from bcc Na (space group Im-3m), α-rhombohedral B (space group R-3m) and F₂ molecules.", "Magnetism: no moments survive from a start with parallel spins.", "Band gap (revPBE): 7.72 eV, indirect, from the zone-boundary point k = (1, 0, 0) to Γ. The least direct gap is 7.85 eV, at Γ. Here k is in the reciprocal axes of the conventional cell."]}, "run_times": {"this_calculation": ["revPBE single point, 2 runs (12 atoms): 6 s (216 k-points) and 7 s (72 k-points, spin-polarised) on 4 vCPUs.", "revPBE relaxation, 2 runs (12 atoms, 72 k-points): 5 s (2 steps) and 13 s (9 steps) on 4 vCPUs (Intel Xeon).", "revPBE single point with band energies, 2 runs (12 atoms, 72 k-points): 3 s (bands at 20 k-points) and 9 s (bands at 86 k-points) on 4 vCPUs.", "Together these used 2.9 vCPU-minutes."]}}